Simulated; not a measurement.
{"formula": "TmTe2", "space_group": "P4/nmm", "property": "plasma frequency and Fermi velocity", "method": {"name": "r²SCAN+rVV10", "program": "Our DFT code and BoltzTraP2 26.3.1", "known_error": "In our tests on 28 metals, its plasma frequencies missed the measured ones by 13% in the median and were mostly too high, most of all in the magnets Fe and FeSn, at 1.7 and 2.6 times the measured."}, "notes": ["BoltzTraP2 interpolated the bands from 792 irreducible k-points. The sums over the Fermi surface are at 300 K, without spin–orbit coupling. The plasma frequency is Drude's, unscreened. All electrons are taken to have one mean free path λ, which isn't calculated. Correlations that make electrons heavier are left out.", "The remaining notes are on the crystal's structure and ground state.", "Tm is calculated as trivalent, with its 4f electrons held in the core, so their moment and levels are left out. Its PAW file is pslibrary's, regenerated with an added f projector that was set by agreement with VASP.", "The ground state's values with spin–orbit coupling are our DFT code's without it, plus the changes that VASP finds in r²SCAN, since our DFT code can't add it with our PAW files that hold 4f electrons in the core."], "values": {"plasma_frequency_eV": 5.11, "rms_fermi_velocity_1e5_m_per_s": 13.9, "resistivity_times_mean_free_path_1e-16_ohm_m2": 26.7, "lowest_plasma_frequency_eV": 0.31, "highest_plasma_frequency_eV": 6.26, "resistivity_times_mean_free_path_along_best_axis_1e-16_ohm_m2": 17.8, "resistivity_times_mean_free_path_along_worst_axis_1e-16_ohm_m2": null}, "structure": {"origin_choice": 2, "cell": {"a": 4.392, "c": 8.703}, "sites": [["Tm", "2c", 0.25, 0.25, 0.2707], ["Te", "2a", 0.75, 0.25, 0], ["Te", "2c", 0.25, 0.25, 0.6281]], "relaxed_in": "r²SCAN+rVV10", "starting_structure": "a calculated one from the Materials Project"}, "ground_state": {"method": "r²SCAN+rVV10", "program": "our DFT code", "energy_above_hull_meV_per_atom": 74, "magnetic_order_without_4f_moments": "none"}, "notes_on_the_results": {"notes": ["The plasma frequency is 6.26 eV in the ab plane and 0.31 along c, with a root mean square of 5.11. On their own k-mesh, these sums have 0.14 states per eV and atom at the Fermi level.", "The resistivity times λ is 17.8 × 10⁻¹⁶ Ω m² in the ab plane and 6200 along c, with a harmonic mean of 26.7. A product of over 999 isn't given as a value, since it is only rough, and the k-mesh's noise can make it far too low."]}, "run_times": {"this_property": ["Our DFT code, r²SCAN+rVV10 single point with band energies (6 atoms, 294 k-points, bands at 56 k-points): 14 s on 4 vCPUs (AMD EPYC).", "Our DFT code, r²SCAN+rVV10 single point with band energies, 6 runs (6 atoms, 294 k-points): from 8 s (bands at 126 k-points) to 15 s (bands at 792 k-points) on 16 vCPUs (AMD EPYC), summing to 74 s.", "BoltzTraP2, band interpolation and Boltzmann transport, 4 runs (6 atoms, 3 bands): from 5 s (126 irreducible k-points) to 8 s (792 irreducible k-points) on 4 vCPUs (AMD EPYC), summing to 27 s.", "Together these used 22 vCPU-minutes."]}}